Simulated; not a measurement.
{"formula": "MnCo5Ga6", "space_group": "Immm", "property": "electric field gradients and quadrupole couplings", "method": {"name": "r²SCAN", "program": "dft", "known_error": "In our tests on 74 crystals, none a known magnet or with a U, 83 quadrupole couplings lay typically 10% from the measured ones, but small ones can be far off, and in four salts with nearly degenerate d orbitals Fe's Mössbauer splittings were mostly 1.6 to 3 times too large."}, "notes": ["The gradients are for atoms at rest. Vzz is the tensor's principal value of largest size. A coupling is the size of eQVzz/h, for the isotope's tabulated quadrupole moment Q (Stone, IAEA, INDC(NDS)-0833, 2021). A site's number counts its element's sites in the structure's order.", "The gradients are those of the magnetic state, whose order, uneven filling of the orbitals or slight distortion can give a site a gradient or an asymmetry that the structure's symmetry forbids. Where it makes a site's atoms differ, the largest is given. An NQR line leaves out the hyperfine field of that order, which would split it.", "The remaining notes are on the crystal's structure and ground state.", "r²SCAN puts the magnetic metals Cr, Fe and Co too low in energy beside many of their compounds, so one that has been made can seem unstable, most of all where that element is among its competing phases.", "r²SCAN can give a metal moments that are too large, or that the real one lacks, and can choose the wrong order."], "caution": "Some of these results are doubtful; see the notes after them.", "values": {"sites": {"Mn": {"Vzz_1e21_V_per_m2": -0.6, "asymmetry": 0.64, "isotope": "55Mn", "quadrupole_coupling_size_MHz": 4.76, "highest_NQR_line_MHz": 1.34}, "Co1": {"Vzz_1e21_V_per_m2": -1.85, "asymmetry": 0.3, "isotope": "59Co", "quadrupole_coupling_size_MHz": 18.8, "highest_NQR_line_MHz": 3.98}, "Co2": {"Vzz_1e21_V_per_m2": -0.94, "asymmetry": 0.42, "isotope": "59Co", "quadrupole_coupling_size_MHz": 9.54, "highest_NQR_line_MHz": 2.01}, "Co3": {"Vzz_1e21_V_per_m2": 2.34, "asymmetry": 0.11, "isotope": "59Co", "quadrupole_coupling_size_MHz": 23.8, "highest_NQR_line_MHz": 5.08}, "Ga1": {"Vzz_1e21_V_per_m2": -0.56, "asymmetry": 0.52, "Vzz_axis": "along b (towards a neighbouring Ga)", "isotope": "69Ga", "quadrupole_coupling_size_MHz": 2.3, "highest_NQR_line_MHz": 1.2}, "Ga2": {"Vzz_1e21_V_per_m2": 0.35, "asymmetry": 0.67, "Vzz_axis": "along its bonds to Co and Mn", "isotope": "69Ga", "quadrupole_coupling_size_MHz": 1.47, "highest_NQR_line_MHz": 0.787}}}, "structure": {"cell": {"a": 4.052, "b": 5.873, "c": 12.152}, "sites": [["Mn", "2a", 0, 0, 0], ["Co", "2d", 0.5, 0, 0.5], ["Co", "4i", 0, 0, 0.3302], ["Co", "4j", 0.5, 0, 0.1579], ["Ga", "4h", 0, 0.2327, 0.5], ["Ga", "8l", 0, 0.2595, 0.1714]], "relaxed_in": "r²SCAN", "starting_structure": "a calculated one from the Alexandria database"}, "ground_state": {"method": "r²SCAN", "program": "dft", "energy_above_hull_meV_per_atom": 42, "magnetic_order": "antiferromagnetic"}, "notes_on_the_results": {"notes": ["At Ga1, a coarser mesh of k-points changes the gradient by 5%.", "By Löwdin's projections, Ga1's p orbital along the axis of Vzz holds 0.84 electrons, and the two across it 0.83 each on average; Ga2's p orbital along the axis of Vzz holds 0.83 electrons, and the two across it 0.81 each on average. These counts move charge from anions to cations, so they compare only between sites with like neighbours, and to about 0.03 electron. In our tests an imbalance of under 0.2 electron followed the gradient poorly.", "At Mn, Co1, Co2 and Co3, a coarser mesh of k-points may change the gradient by up to a quarter, or by 0.04 × 10²¹ V/m² where it is small."]}, "run_times": {"this_property": ["r²SCAN single point with electric field gradients, 2 runs (24 atoms, spin-polarised): 2.1 min (324 k-points) and 3.5 min (640 k-points) on 16 vCPUs (AMD EPYC).", "r²SCAN single point (24 atoms, 288 k-points, spin-polarised): 2.8 min on 16 vCPUs (AMD EPYC).", "Together these used 2.2 vCPU-hours."]}}